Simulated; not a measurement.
{"formula": "K2BiSbS4", "space_group": "P2/m", "property": "spin–orbit splittings at the band edges", "method": {"name": "r²SCAN with spin–orbit coupling", "program": "dft", "known_error": "In our tests on 11 semiconductors with no atom heavier than tellurium, r²SCAN's split-off energies were typically 5% under the measured ones (in Carrier and Wei, arXiv:cond-mat/0403409), while its gaps are usually too narrow, and its spin splittings have had only one test against measurement (Sakano et al., arXiv:1205.3005)."}, "notes": ["The bands, and so the gap, were made self-consistent with spin–orbit coupling, with no atom moved.", "The crystal has an inversion, which with time reversal keeps every level twofold, so no band's spins are split.", "Coordinates of k are in the reciprocal axes of the conventional cell.", "The remaining notes are on the crystal's structure and ground state.", "Without spin–orbit coupling, the gap in r²SCAN+rVV10 of a compound of Pb, Bi or Po can be far wider than the real one, as it is in PbTe and Bi₂Te₃.", "With spin–orbit coupling a gap in r²SCAN+rVV10 is usually too narrow, so it needn't be nearer the real one than the gap without."], "values": {"r²SCAN_gap_without_the_coupling_eV": 1.3, "r²SCAN_gap_with_the_coupling_eV": 1.01, "valence_top_at": "near k = (0.5, 0.19, −0.5)", "conduction_bottom_at": "zone-boundary point k = (0, 0, 0.5)", "valence_spin_splitting_meV": 0, "valence_spin_splitting_coefficient_α_eV_Å": 0, "conduction_spin_splitting_meV": 0, "conduction_spin_splitting_coefficient_α_eV_Å": 0}, "structure": {"cell": {"a": 7.036, "b": 4.063, "c": 7.709, "beta": 107.74}, "sites": [["K", "1a", 0, 0, 0], ["K", "1e", 0.5, 0.5, 0], ["Bi", "1f", 0, 0.5, 0.5], ["Sb", "1g", 0.5, 0, 0.5], ["S", "2m", 0.2429, 0, 0.7129], ["S", "2n", 0.2683, 0.5, 0.2897]], "relaxed_in": "r²SCAN+rVV10", "starting_structure": "a calculated one from the Alexandria database"}, "ground_state": {"method": "r²SCAN+rVV10", "program": "dft", "energy_above_hull_meV_per_atom": 33, "magnetic_order": "none"}, "notes_on_the_results": {"notes": ["Without the coupling, the conduction edge at the zone-boundary point k = (0, 0, 0.5) has three levels within 1.32 eV. With it, the second pair of levels there lies 1.16 eV higher than the first, and the third 1.62 eV higher. The closest fit to one threefold level has a split-off energy of 729 meV. That doesn't count as a value, since levels so far apart may be unrelated, and fit by chance.", "Without the coupling, the valence edge isn't a threefold level that lies clear of the other bands, so it gets no split-off energy."]}, "run_times": {"this_property": ["r²SCAN single point, 2 runs (8 atoms): 8 s (48 k-points) and 16 s (200 k-points) on 4 vCPUs (Intel Xeon).", "r²SCAN single point with band energies, 3 runs (8 atoms, 48 k-points): from 7 s (bands at 15 k-points) to 16 s (bands at 112 k-points) on 4 vCPUs (Intel Xeon), summing to 38 s.", "r²SCAN+SOC single point with band energies (8 atoms, 48 k-points, with a search for the band edges over many further k-points): 12 s on 16 vCPUs (Intel Xeon).", "Together these used 7.3 vCPU-minutes."]}}